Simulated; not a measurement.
{"formula": "GaSbO4", "space_group": "I4_1md", "property": "Bader charges", "method": {"name": "r²SCAN, with Bader's analysis of the density", "program": "our DFT code", "known_error": "In our tests on over 100 crystals, our DFT code's and VASP's mean charges of an element differed by 0.01 e in the median, and by about 0.3 e at most, in perchlorates, where our DFT code's match a calculation with all the electrons."}, "notes": ["A Bader charge is not an oxidation state: in a salt it's usually smaller, and in an alloy it also counts how the atoms share the space.", "Our own script averages the atoms' charges, and gives any maximum of the density on a bond between two like atoms of a non-metal or metalloid to those atoms.", "The values leave out spin–orbit coupling.", "The remaining notes are on the crystal's structure and ground state.", "The gap in r²SCAN is typically 20 to 30% too narrow, by our tests."], "values": {"mean_charges_e": {"Ga": 2.06, "Sb": 3.11, "O": -1.29}, "mean_basin_volumes_Å3": {"Ga": 7.0, "Sb": 8.9, "O": 12.2}}, "structure": {"cell": {"a": 6.509, "c": 6.091}, "sites": [["Ga", "4a", 0, 0, 0], ["Sb", "4a", 0, 0, 0.4858], ["O", "8b", 0, 0.1917, 0.7418], ["O", "8b", 0, 0.1976, 0.2445]], "relaxed_in": "r²SCAN", "starting_structure": "a calculated one from the Open Quantum Materials Database"}, "ground_state": {"method": "r²SCAN", "program": "our DFT code", "energy_above_hull_meV_per_atom": 0, "magnetic_order": "none"}, "run_times": {"this_property": ["Our DFT code, r²SCAN single point with Bader charges (12 atoms, 7×7×7 k-mesh): 15 s on 4 vCPUs (AMD EPYC)."]}}